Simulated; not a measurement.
{"formula": "Mg5Zn4Sn", "space_group": "P4/mmm", "property": "electric field gradients and quadrupole couplings", "method": {"name": "r²SCAN", "program": "dft", "known_error": "In our tests on 74 crystals, 83 quadrupole couplings of various elements lay typically 10% from the measured ones, and within 25% four times in five, though small ones can be far off."}, "notes": ["Spin–orbit coupling is left out, which can move the gradients at and beside Sn. In our tests it moved some heavy elements' by next to nothing, and Bi's in Bi₂Se₃ by over half."], "caution": "Some of these results are doubtful; see the notes after them.", "structure": {"cell": {"a": 3.231, "c": 17.863}, "sites": [["Mg", "1a", 0, 0, 0], ["Mg", "2g", 0, 0, 0.1854], ["Mg", "2g", 0, 0, 0.3731], ["Zn", "2h", 0.5, 0.5, 0.0928], ["Zn", "2h", 0.5, 0.5, 0.2791], ["Sn", "1d", 0.5, 0.5, 0.5]], "relaxed_in": "r²SCAN", "starting_structure": "a calculated one from the Alexandria database"}, "values": {"sites": null}, "ground_state": {"method": "r²SCAN", "program": "dft", "energy_above_hull_meV_per_atom": 116, "magnetic_order": "none"}, "notes_on_the_results": {"notes": ["The gradients are for atoms at rest. Vzz is the tensor's principal value of largest size, in 10²¹ V/m², and η its asymmetry. C_Q is the size of eQVzz/h, for ⁶⁷Zn, which has spin 5/2 and Q = +122 mb (Stone, IAEA, INDC(NDS)-0833, 2021). A site's number counts its element's sites in the structure's order. None is given as a value, since a gradient at Zn didn't settle.", "The gradient at Zn1 didn't settle, since its Vzz of about +0.17 changes by 0.07 on a coarser mesh of k-points.", "At Zn2, Vzz = +0.42 along c and η = 0, so ⁶⁷Zn has C_Q = 1.24 MHz and its highest NQR line at 0.372 MHz. A coarser mesh of k-points changes it by 22%.", "Vzz at other sites: Mg1 +0.03, Mg2 +0.23, Mg3 +0.30, Sn −5.74.", "At another element's site that isn't called unsure, a coarser mesh of k-points may change the gradient by up to a quarter, or by 0.04 × 10²¹ V/m² where it is small."]}, "run_times": {"this_property": ["r²SCAN single point with electric field gradients (10 atoms, 2,028 k-points): 21 s on 16 vCPUs (Intel Xeon).", "r²SCAN single point with electric field gradients (10 atoms, 1,024 k-points): 39 s on 4 vCPUs (AMD EPYC).", "Together these used 8.2 vCPU-minutes."]}}